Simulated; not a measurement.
{"formula": "CoP4O12", "space_group": "P-1", "property": "magnetic ground state among collinear orders", "method": {"name": "r²SCAN+U (U = 2.3 eV on Co)", "program": "dft", "known_error": "On oxides and halides with a U in our tests, it told rightly whether a magnet has a net moment or is an antiferromagnet in 158 of 184, missed measured ordered moments by 0.3 μB on average, and gave an order to 10 of 11 that really have none. Its competing phases and elements may have used any of our builds. Put on one zero, their energies agreed within 0.13 meV per atom in nine of ten, but about one magnetic run in fifty ended in another state."}, "notes": ["The moments are spins alone, and a site's is that within a sphere whose radius is about 0.4 of its atom's shortest bond.", "A label such as Co2 counts that element's sites, in the structure's order.", "In our tests on oxides, the gap in r²SCAN with a U missed measured ones by 0.5 eV on average, and was about as often too wide as too narrow.", "With a U, an order of the d orbitals can distort a crystal far more than it really does."], "caution": "Some of these results are doubtful; see the notes after them.", "values": {"magnetic_order": "ferrimagnetic", "kind_of_order_is_decided_in_this_method": false, "net_moment_μB_per_formula_unit": 1.0, "magnetisation_T": 0.056, "site_moments_μB": {"Co2": -3.11, "Co1": 3.12, "O12": 0.32, "O9": 0.34, "O10": -0.06, "O5": 0.12, "O11": -0.04, "O2": 0.05, "O6": -0.06, "O7": 0.1}, "list_of_orders": [{"order": "spins opposed in half of the Co–Co pairs at 5.82 Å, all at 6.69 Å and all at 7.18 Å", "energy_meV_per_magnetic_atom": -6.0}, {"order": "spins opposed in half of the Co–Co pairs at 5.82 Å, half at 6.69 Å and all at 7.18 Å", "energy_meV_per_magnetic_atom": -1.2}, {"order": "the ground state's order (spins opposed in all of the Co–Co pairs at 5.82 Å, all at 6.69 Å and none at 7.18 Å)", "energy_meV_per_magnetic_atom": -1.1}, {"order": "parallel spins", "energy_meV_per_magnetic_atom": 0}]}, "structure": {"cell": {"a": 7.182, "b": 7.642, "c": 9.141, "alpha": 107.93, "beta": 90.49, "gamma": 117.66}, "sites": [["Co", "1a", 0, 0, 0], ["Co", "1f", 0.5, 0, 0.5], ["P", "2i", 0.0605, 0.8132, 0.6237], ["P", "2i", 0.212, 0.4106, 0.919], ["P", "2i", 0.2533, 0.8134, 0.1257], ["P", "2i", 0.3072, 0.5914, 0.5785], ["O", "2i", 0.0265, 0.657, 0.156], ["O", "2i", 0.0287, 0.9314, 0.7738], ["O", "2i", 0.1353, 0.655, 0.6512], ["O", "2i", 0.17, 0.3484, 0.4842], ["O", "2i", 0.197, 0.3033, 0.0338], ["O", "2i", 0.2005, 0.9326, 0.53], ["O", "2i", 0.2292, 0.9468, 0.0443], ["O", "2i", 0.314, 0.6567, 0.0035], ["O", "2i", 0.3328, 0.3708, 0.7907], ["O", "2i", 0.4074, 0.7086, 0.4701], ["O", "2i", 0.4153, 0.9237, 0.2703], ["O", "2i", 0.4672, 0.6272, 0.7069]], "relaxed_in": "r²SCAN+U (U = 2.3 eV on Co)", "starting_structure": "a calculated one from the Alexandria database"}, "ground_state": {"method": "r²SCAN+U", "program": "dft", "energy_above_hull_meV_per_atom": 76}, "notes_on_the_results": {"notes": ["By their coarse meshes of k-points, the list's energies can be several meV off.", "The crystal's relaxation began in space group C2/c with 34 atoms in the primitive cell, and didn't keep that symmetry.", "Spins are opposed in all of the Co1–Co2 pairs at 5.79 Å and in all at 5.84 Å.", "This is the lowest state found from nine collinear starts. The list's distances and energies, per Co, are from rougher runs with fewer k-points, on the structure relaxed from parallel spins. With the two compared states relaxed and with the full k-points, this state lies 9.8 meV per Co below parallel spins. The order that is lowest in the list ends 3.8 meV per Co above this one. The list leaves out further states, from +3.2 up.", "The electrons with a U may settle in several states, and this is the lowest that a search found in this cell. The orbitals with a U have less symmetry than the starting structure, and the atoms were free to follow."]}}